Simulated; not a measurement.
{"step": "Ir(acac)(CO)2* → Ir(acac)(CO)* + CO*", "covered_by": "CO*, 14 in the cell, or 7.7 a nm²", "abbreviations": {"acac": "acetylacetonate, C5H7O2"}, "face": "Ir(211)", "about": "Part of a network of reactions for the thermal atomic layer deposition of Ir on itself. The slab was cut from the crystal at rev-vdW-DF2's lattice (a = 3.859 Å), and is 8.5 Å thick, with its lowest 50% of atoms held. It has (111) terraces three atoms wide, between (100) steps. In rev-vdW-DF2's tests of this slab with Cl, CO and an adatom, a finer k-mesh than the energies' moved an energy of adsorption by up to 0.008 eV (0.4%), a wider cell (where the site was the same) by 0.009 eV (0.5%), and more held layers by 0.02 eV (1.2%), where the percentages are of those energies' mean size.", "method": "Plane-wave PAW DFT in our DFT code. rev-vdW-DF2 made the structures and vibrations, from starts that learned potentials proposed, and r²SCAN+rVV10, optB88-vdW and RPBE are single points on those structures. optB88-vdW is close kin to rev-vdW-DF2, so their agreement shows little. RPBE has no dispersion, so it binds large fragments too weakly, to the slab and to each other. A star marks what is adsorbed. Energies are electronic, with no zero-point energy unless they say so. PET-MAD ran with D3 dispersion. The slab is Ir120, with its lowest 60 atoms held, in a cell of 1.82 nm² by 27.5 Å, with a dipole correction. Its k-mesh is 2×2 shifted for structures and 2×2 shifted for energies, which are extrapolated from a Gaussian smearing of 0.2 eV. Each energy had a search for lower electronic states. rev-vdW-DF2's also tested for a magnet, and the other methods have spin only where it found one. In a bond or a structure the slab's atoms are marked (s) and the layer's (l), and z is from the slab's highest atom under the layer alone. Atoms count as bonded within 1.22 times the sum of their covalent radii plus 0.1 Å, and hollows of different stacking aren't told apart. Wavenumbers are with the slab held still, so by the reduced mass the stretch of a bond to one of its atoms is too low, by up to about half where that atom is much the lighter. The layer is held still too, so the stretch of a heavy atom's bond to one of its light atoms can be several times too low. The layer's copies are spectators, and whatever the equation names is added to them. Every structure has that same count, which stay whole on the slab but are arranged anew, and its energy is taken against the layer alone, as its own search arranged it, which needn't be the lowest way. What is added can squeeze the spectators into the rest of a small cell, which can cost more than on a wide face at this coverage. Only a metal atom that is added, bare or in a complex, may bond to spectators, and not if one of its ligands is their like. Any other bond to one counts as another species, and so as another step. Whether such a layer would form, or last at a process's temperature, isn't tested here. Each reactant and product is at its lowest found, in a cell of its own with the whole layer. But Ir(acac)(CO)2* was sought by landing the free molecule, so a lower form may lie behind a barrier. A path may pass through such a form, and the values still count from the given one.", "the_layer_alone_in_rev-vdW-DF2": {"copies_by_their_bonds": {"C to 1 Ir": 14}}, "search": "The learned potential PET-MAD began 18 scans and 40 guesses with the bonds half made, tried tops in 64 further arrangements of the spectators, and refined the lowest. DFT tried 3 of its lowest paths, and a lower one may exist. Moves between sites, of the spectators too, are taken to be faster than the step.", "known_errors": ["Against 15 barriers of small molecules on Ru, Rh, Ir and NiAl, derived from measurements (three are those of functionals that match molecular beams, one of them RPBE), the mean absolute error was 0.41 eV (46% of the mean size) in rev-vdW-DF2, 0.50 (55%) in r²SCAN+rVV10, 0.35 (39%) in optB88-vdW and 0.16 (18%) in RPBE. On average rev-vdW-DF2 put the 7 from the gas 0.56 eV (77%) too low, the 5 splittings on the surface 0.29 eV (31%) too low and the 3 recombinations 0.28 eV (22%) too high. In rev-vdW-DF2, 29 differences between them of over 0.2 eV (0.87 on average) were 58% off, and 86% had the right sign. So rev-vdW-DF2 missed our pass mark (0.2 eV and 25%, with differences under 50% off and 85% right in sign). RPBE met it. Trends between faces are barely tested. No measured case had a halogen, a precursor or a large ligand, or was on Mo or a silicide.", "In all 26 whole reactions that were checked against tabulated enthalpies (of metal halides, carbonyls and RuO₄), all four methods put the way from the gaseous precursor to the film too far uphill, by a mean 1.6 to 1.9 eV a molecule (47% to 57% of the mean size). Their spread doesn't show this error, and how it's shared among the steps is unknown.", "That check is of clean faces. Among spectators only two values were checked, water's binding among O on Ru and CO's barrier to burning among O on Rh (with 0.44 of a layer, against the measured 0.5), and the mean absolute error was 0.18 eV (20% of the mean size) in rev-vdW-DF2, 0.33 (37%) in r²SCAN+rVV10, 0.18 (21%) in optB88-vdW and 0.27 (30%) in RPBE. These are too few for a pass.", "A lower arrangement may exist. A fragment that is no step's reactant has seldom had such a start.", "Of 161 random states and tops on covered faces, a search twice as long from another seed found one lower by over 0.1 eV for 29 (18%), by 1.12 eV at most, and only a higher one for 25. It found one for 1 of the 2 that had none.", "In 14 random cases with no spin in the narrower cells, VASP's r²SCAN+rVV10 gave the saddles' heights over their two ends within 0.008 eV of this program's on average (1.0% of their mean size), and 0.04 eV at worst."], "outcome": "The top is a saddle that was converged on DFT's forces, with a negative curvature along its mode. DFT relaxations from its two sides gave the structures before and after it. Those could stop at 0.05 eV/Å, so either may be a shelf and no true minimum.", "top_above_the_reactants_eV": {"covered": {"rev-vdW-DF2": 0.1, "r²SCAN+rVV10": 0.02, "optB88-vdW": 0.04, "RPBE": 0.16, "range": "0.14 eV, of values near zero (0.08 eV without RPBE)"}, "clean": {"rev-vdW-DF2": 0.02, "r²SCAN+rVV10": 0.0, "optB88-vdW": 0.01, "RPBE": -0.01}}, "top_above_the_free_molecule_eV": {"covered": {"rev-vdW-DF2": -1.92, "r²SCAN+rVV10": -2.73, "optB88-vdW": -1.91, "RPBE": 2.07, "range": "4.80 eV, 222% of their mean size (0.82 eV without RPBE)", "signs": "differ, but only by RPBE's"}, "clean": {"rev-vdW-DF2": -4.34, "r²SCAN+rVV10": -5.09, "optB88-vdW": -4.24, "RPBE": -1.99}}, "rise_of_the_top_from_the_clean_face_eV": {"rev-vdW-DF2": 2.42, "r²SCAN+rVV10": 2.37, "optB88-vdW": 2.33, "RPBE": 4.06, "range": "1.73 eV, 62% of their mean size (0.09 eV without RPBE)", "signs": "agree"}, "entrance": "PET-MAD pressed the molecule through the layer onto the slab and lifted it off in several ways, and DFT relaxed only the highest point of the lowest one or two, with the height of its centre held and springs that keep its bonds from stretching far, which can raise it. A point whose layer then moved by over 0.8 Å is passed over, so the easiest way in may be lower. It lay 4.4 Å from the slab, and at -0.39 eV against the free molecule in rev-vdW-DF2. So no clear barrier over the gas was seen, but the potential may hide one further in. The layer moved by up to 0.3 Å in that relaxation, so a point further in may lie higher.", "rates": {"about": "By transition-state theory, at kT/h over the highest in free energy of the top and the two sides, with no tunnelling, diffusion or count of equivalent paths. Where two fragments meet, a constant is per site, and is to be multiplied by both coverages. The adsorbate's atoms vibrate harmonically on a rigid slab, with imaginary modes and those under 50 cm⁻¹ raised to that, which understates the entropy of what is loosely bound. They leave out the layer's own vibrations and the entropy of its arrangements. The products apart have no energy here, so no rise to them is counted.", "°C": [200, 300, 400], "forward": {"rev-vdW-DF2_zero_point_change_to_the_top_eV": -0.01, "rev-vdW-DF2_prefactor_over_the_top_at_300_°C_per_s": "8.8e+12", "log10_rate_constant_per_s": {"rev-vdW-DF2": [11.9, 12.1, 12.3], "r²SCAN+rVV10": [12.8, 12.8, 12.9], "optB88-vdW": [12.5, 12.7, 12.7], "RPBE": [11.3, 11.6, 11.8], "range": [1.5, 1.2, 1.1], "range_without_RPBE": [0.9, 0.7, 0.6]}}, "from_the_gas": {"about": "Of an ideal gas that is trapped at every collision, and then either leaves or takes this step, on 15 sites a nm². It assumes a free way to where the path begins, which may be a ready hole in the layer, so the real chance may be orders of magnitude lower.", "collisions_per_site_and_s_at_10_Pa": [4300.0, 3900.0, 3600.0], "log10_chance_per_collision_if_the_way_in_is_free": {"rev-vdW-DF2": [0.0, 0.0, 0.0], "r²SCAN+rVV10": [0.0, 0.0, 0.0], "optB88-vdW": [0.0, 0.0, 0.0], "RPBE": [-29.0, -25.1, -22.3], "range": [29.0, 25.1, 22.3], "range_without_RPBE": [0.0, 0.0, 0.0]}}}, "in_rev-vdW-DF2": {"apart": {"Ir(acac)(CO)2*": "Ir to 5 Ir; O to 1 Ir; C to 1 Ir (×2)"}, "along_the_path": {"before": {"eV_against_the_top_on_the_structures_mesh": -0.03, "parting_Ir1–C16_Å": 2.08, "bonded": "Ir to 5 Ir; O to 1 Ir; C to 1 Ir (×2)"}, "top": {"eV_against_the_top_on_the_structures_mesh": 0.0, "parting_Ir1–C16_Å": 2.32, "bonded": "Ir to 5 Ir; O to 1 Ir; C to 1 Ir (×2)"}, "after": {"eV_against_the_top_on_the_structures_mesh": -0.3, "parting_Ir1–C16_Å": 3.22, "bonded": "Ir to 5 Ir; O to 1 Ir; C to 1 Ir (×2)"}}, "at_the_top": {"bonds_to_the_slab_Å": {"Ir1–Ir(s)": [2.63, 2.72, 2.74, 2.81, 2.89], "O7–Ir(s)": [2.05], "C8–Ir(s)": [2.22], "C16–Ir(s)": [1.92]}, "own_bonds_Å": {"C2–C6": 1.49, "C6–O7": 1.25, "C6–C8": 1.49, "C8–C10": 1.47, "C10–C11": 1.49, "Ir1–O15": 2.22, "C10–O15": 1.26, "Ir1–C16": 2.32, "C16–O17": 1.17, "Ir1–C18": 1.86, "C18–O19": 1.15}, "bader_charge_e": -0.1, "bader_charges_e": {"Ir1": 0.4, "C2": 0.01, "C6": 0.86, "O7": -1.06, "C8": -0.12, "C10": 0.82, "C11": 0.01, "O15": -1.11, "C16": 0.85, "O17": -1.07, "C18": 0.99, "O19": -1.07}, "work_function_eV": {"the_layer_alone": 6.36, "with_it": 5.69}, "wavenumbers_cm-1": "136i 62 76 80 93 101 109 111 119 127 135 141 155 171 187 235 263 271 284 398 430 438 450 458 481 499 516 546 606 656 850 904 949 973 992 1012 1036 1171 1210 1320 1327 1339 1397 1398 1411 1423 1480 1557 1862 2011 2926 2939 2979 2994 3059 3066 3087", "to_the_nearest_spectators_Å": ["H9–O(l) 2.23", "O7–C(l) 2.73", "O19–O(l) 2.78"], "structure_Å": "Ir1 0.00 0.00 0.88; C2 4.97 0.85 4.08; H3 5.41 -0.12 4.34; H4 5.74 1.63 4.20; H5 4.14 1.10 4.76; C6 4.52 0.86 2.66; O7 4.79 -0.13 1.95; C8 3.76 2.03 2.16; H9 4.04 2.92 2.73; C10 2.30 1.85 2.17; C11 1.40 2.98 2.54; H12 1.92 3.93 2.61; H13 0.56 3.04 1.83; H14 0.96 2.73 3.53; O15 1.82 0.71 1.93; C16 -1.91 0.89 1.85; O17 -2.10 0.94 3.00; C18 -0.09 -1.10 2.37; O19 -0.14 -1.66 3.38; Ir(s) 0.36 -1.16 -1.56; Ir(s) -0.15 1.54 -1.47; Ir(s) 2.24 0.63 -0.84; Ir(s) -1.84 -1.59 -0.13; Ir(s) -2.35 1.09 -0.01; Ir(s) 4.74 -0.24 -0.10; Ir(s) 4.10 2.39 0.00; O(l) 4.71 5.05 2.80; C(l) 5.69 -2.71 1.78; O(l) -1.59 -3.99 2.96"}}, "notes": ["In RPBE the reactant lies above the free molecule at this structure, so barriers and rates from that state mean little there."], "doubts": ["Some of these results are doubtful; see the notes after them."], "notes_on_the_results": {"doubts": ["In rev-vdW-DF2 1 of 4 starts of Ir(acac)(CO)2* didn't stay as they were. The lowest of those became Ir(acac)(CO)* + CO*, 0.38 eV above the given state, which may be short-lived.", "On PET-MAD 8 of 56 starts of Ir(acac)(CO)2* broke up, so it may split where it reaches the slab, as most of those starts put it in a ready hole in the layer. Its state is only the lowest that stayed whole."]}, "run_times": ["a search for a fragment's layers with the learned potential PET-MAD (196 atoms): 5,091 s on 16 vCPUs (AMD EPYC).", "anneals by molecular dynamics, and relaxations with a learned potential, and not DFT (148 atoms): 40 s on one shared H100.", "relaxations with a learned potential, and not DFT (148 atoms): 1 s on one shared H100.", "rev-vdW-DF2 relaxation of a slab in our DFT code, 4 runs (148 atoms): 504 to 1,521 s each on 16 vCPUs (AMD EPYC, Intel Xeon).", "rev-vdW-DF2 single point on a slab in our DFT code, with a search for lower electronic states, 4 runs (148 to 167 atoms): 121 to 964 s each on 16 vCPUs (AMD EPYC, Intel Xeon).", "a search for a fragment's poses with the learned potential PET-MAD (139 atoms): 2,344 s on 16 vCPUs (Intel Xeon).", "a search for a step's saddles with the learned potential PET-MAD, 2 runs (139 to 167 atoms): 1,364 to 2,845 s each on 16 vCPUs (AMD EPYC).", "a search for a fragment's poses among spectators with the learned potential PET-MAD (167 atoms): 3,300 s on 16 vCPUs (Intel Xeon).", "rev-vdW-DF2 search for a saddle and its ends in our DFT code, with the learned potential PET-MAD choosing the steps (167 atoms): 2,606 s on 16 vCPUs (AMD EPYC).", "r²SCAN+rVV10 single point on a slab in our DFT code, with a search for lower electronic states, 2 runs (148 to 167 atoms): 468 to 743 s each on 16 vCPUs (Intel Xeon).", "optB88-vdW single point on a slab in our DFT code, with a search for lower electronic states, 2 runs (148 to 167 atoms): 105 to 241 s each on 16 vCPUs (AMD EPYC, Intel Xeon).", "RPBE single point on a slab in our DFT code, with a search for lower electronic states, 2 runs (148 to 167 atoms): 102 to 146 s each on 16 vCPUs (Intel Xeon).", "rev-vdW-DF2 force constants of an adsorbate by finite differences in our DFT code, 4 runs (167 atoms): 1,465 to 1,875 s each on 16 vCPUs (AMD EPYC, Intel Xeon)."]}